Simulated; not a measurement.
{"property": "capture of carriers at a defect's level", "host": "α-Al₂O₃", "formula": "Al2O3", "space_group": "R-3c", "defect": "C on a site of O next to F on a site of O", "symbol": "C_O–F_O", "level": "(+1/0)", "series": ["Capture at the levels of C_O–F_O in α-Al₂O₃", "Capture at the (+1/0) level of C_O in α-Al₂O₃, alone and with a neighbouring defect", "Capture at the (+1/0) level of F_O in α-Al₂O₃, alone and with a neighbouring defect"], "method": "Every value is calculated by DFT, and not measured, in our plane-wave PAW DFT code. Each is under its method's name: the screened hybrid HSE06; DD-r²SCAN, which is r²SCAN with a share of 1/ε∞ = 0.322 of unscreened exact exchange; the middle-range hybrid HISS; or plain r²SCAN, whose gap is too narrow. The cell has 190 sites, on r²SCAN's lattice, with one mean-value k-point and smooth cutoffs centred on 510 eV (HSE06 and HISS) and 570 eV (DD-r²SCAN and r²SCAN). Each charge's start came from a search of many sites, shapes and spins in r²SCAN and HSE06, on an earlier build. HSE06 relaxed those starts. To find two states that a downhill path joins, one charge's structure is then given the other charge and relaxed. Each method relaxed both states at those spins, and followed each along the line through the minima, with closed shells kept unpolarised. Lower electronic states were searched for at both minima's structures, and not at the other points. The points take a looser SCF tolerance than the default, which moved a test's energy by under 0.2 meV. Where the carrier leaves its orbital on the defect, the difference of the two curves is extended as a straight line. Levels have Kumagai and Oba's correction (Phys. Rev. B 89, 195205), and count from that method's own band edges. The ions beyond the cell are added, as a second vibration that a point charge displaces, to the relaxation energies, Huang–Rhys factors, light, barriers and cross-sections. Cross-sections follow Alkauskas, Yan and Van de Walle (Phys. Rev. B 90, 075202), on each method's anharmonic curves. All take HSE06's electron–phonon coupling with the bands within 26 meV of the edge, uncorrected for the cell's charge, and a point charge's Sommerfeld factor at HSE06's harmonic mean mass. That analysis is by our own code. There is no spin–orbit coupling, dispersion term, vibrational entropy or narrowing of the gap by vibrations.", "lab_check": {"result": "This kind missed most of the marks that were set before it was compared with measurements. Only its levels passed. The figures are HSE06's, mostly for Si, Ge and GaN, and no gate oxide or silicon nitride was checked.", "levels": "Passed in HSE06 and DD-r²SCAN, and missed in the other two. 55 of 57 were found, and missed by 0.13 eV on average (10% of the gap), and by up to 0.67. DD-r²SCAN's missed by 0.13, HISS's by 0.18 and r²SCAN's by 0.28. Differences within a host missed by 0.14 eV, which is 90% of their mean size, though those over 0.2 eV had the right sign in 93% of pairs. The only three in oxides (Ga₂O₃ and ZnO) were all about 0.4 eV too shallow (34 to 71% of their depth). HSE06's gaps of GaN and AlN are 8% too narrow, and the other hybrids' 5 to 16% too wide. Oxides' gaps may be further off.", "relaxation_energies": "Missed. 20 were too large by 0.17 eV on average (53% of the measured mean), as an offset and not a factor, and the other hybrids' were larger still. In GaN about 0.07 eV of that comes from how the measured ones are defined. Changes within a host were good to 28%, and those over 0.1 eV had the right sign in 96% of pairs. Ten phonon energies were 37% too low, largely as they leave out the ions beyond the cell.", "light": "Missed. All 16 energies were too low, by 0.45 eV on average (17%; DD-r²SCAN's missed by 12% and HISS's by 11%) and by up to 1.3 in ZnO, though changes over 0.2 eV within a host all had the right sign. Ten widths in GaN were within 11% on average, but their order was unreliable.", "cross_sections": "Missed badly. 30 of 44 got a value. The 16 that release under three times their relaxation energy were off by a median factor of 10, and by up to 10⁵. The other 14 were off by a median factor of about 6,000, and by up to 10¹⁰ or more, nearly all too low, as were all 7 at attractive centres.", "barriers": "Missed. The cross-sections' own had a value for only 11, which missed by 0.02 eV on average, or as much as their size. Of the 16 classical barriers on the curves, 8 were under 0.1 eV, and the rest were 0.12 to 2.3 eV. So a high barrier or a small cross-section here doesn't show that the real capture is slow."}, "known_error": "A random sample, of 69 levels of 25 defects, was repeated in HSE06 in a cell about twice as large, at one k-point. In gaps over 2 eV the levels moved by 0.3% of the gap on average, the relaxation energies by 1.5% of their mean and the barriers by 5% of theirs. In narrower gaps those were 1.3%, 7% and 27%, the last mostly in a few cases. Cross-sections typically moved under twofold, but at worst by over 10⁵ (in Ge). By the later, fuller set of those repeats, about one in nine distances between the minima, and one in seven Huang–Rhys factors, moved by 10% or more. Searching 26 crossings in all coordinates changed their barriers by about 20% of their mean, and lowered 5 by over 0.1 eV. In a small cell, VASP's HSE06 repeated 172 sums of the two relaxation energies to 0.3% of their mean in the wider gaps, and to 0.5% in the narrower. In one more it ended in another electronic state, and was 55% higher. A barrier that rests on an extended curve is rough. Searching 61 defects again, with three times the random moves, found a lower state at 7 of their 183 stable charges (4%).", "definitions": "Q is the mass-weighted distance along the straight line from the higher charge's minimum (x = 0) to the lower's (x = 1). A charge's relaxation energy is its energy at the other's structure above its own minimum. Its phonon energy is from the cell's curvature along Q about that minimum, and its Huang–Rhys factor counts the phonons in its relaxation. A barrier on the curves is the least classical energy at which the two states meet, with the carrier at its band's edge. Tunnelling or a crossing off the line can make a real activation energy far lower, and a repulsive centre's field adds to it. Marcus's is (released − λ)²/4λ, for the mean relaxation energy λ, where the two are within twofold. A capture is inverted if it releases more than the final charge's relaxation energy. Light's energies are vertical ones, between the level and that band's edge. They're given where they lie in the gap and both charges keep the carrier on the defect, and don't show that it glows. A width is at half height, for a Gaussian. It takes one vibration along the line for all those in the cell, and so is narrower than they would give wherever soft and stiff ones both take part. A cross-section is for direct capture by many phonons alone, into one final structure, and is the coefficient over √(3kT/m), with the density-of-states mass. It leaves out capture through excited or hydrogen-like states, other vibrations, Auger capture and light, so a real one can be far larger. The carrier is taken to be in its band, though many oxides trap holes by themselves. A host's atom between the sites, with an empty site beside it, has sometimes just swung aside by about 1 Å, with its bonds whole. A small v is a vacancy.", "notes_with_values_in_HSE06_unless_they_name_another_method": ["Some of these results are doubtful; see the notes after them."], "band_gap_eV": {"HSE06": 8.11, "DD-r²SCAN": 10.15, "HISS": 9.45, "r²SCAN": 7.15}, "level_above_valence_band_eV": {"HSE06": 3.07, "DD-r²SCAN": 4.2, "HISS": 3.74, "r²SCAN": 2.33}, "distance_between_the_minima_u½Å": {"HSE06": 1.48, "DD-r²SCAN": 1.51, "HISS": 1.52, "r²SCAN": 1.45}, "longest_move_of_an_atom_Å": {"HSE06": 0.12, "DD-r²SCAN": 0.12, "HISS": 0.12, "r²SCAN": 0.11}, "part_of_each_relaxation_energy_from_ions_beyond_the_cell_eV": 0.39, "states": [{"charge": 1, "net_spin_μB": 2, "structure_in_HSE06": "One C lies on a 4-fold site of O, with 4 Al at 1.93 to 2.10 Å. One F lies on a 4-fold site of O, with 4 Al at 1.87 to 2.25 Å. Those two atoms are 2.74 Å apart.", "relaxation_energy_eV": {"HSE06": 1.4, "DD-r²SCAN": 1.51, "HISS": 1.52, "r²SCAN": 1.33}, "phonon_energy_meV": {"HSE06": 62, "DD-r²SCAN": 64, "HISS": 64, "r²SCAN": 61}, "Huang_Rhys_factor": {"HSE06": 20.0, "DD-r²SCAN": 21.0, "HISS": 21.0, "r²SCAN": 19.0}}, {"charge": 0, "net_spin_μB": 1, "structure_in_HSE06": "One C lies on a 4-fold site of O, with 4 Al at 1.88 to 2.01 Å. One F lies on a 4-fold site of O, with 4 Al at 1.84 to 2.33 Å. Those two atoms are 2.75 Å apart.", "relaxation_energy_eV": {"HSE06": 1.47, "DD-r²SCAN": 1.56, "HISS": 1.58, "r²SCAN": 1.42}, "phonon_energy_meV": {"HSE06": 65, "DD-r²SCAN": 66, "HISS": 67, "r²SCAN": 65}, "Huang_Rhys_factor": {"HSE06": 20.0, "DD-r²SCAN": 21.0, "HISS": 21.0, "r²SCAN": 19.0}}], "electron_capture": {"reaction": "C_O–F_O(+1) + e⁻ → C_O–F_O(0)", "centre": "attractive", "energy_released_eV": {"HSE06": 5.05, "DD-r²SCAN": 5.95, "HISS": 5.7, "r²SCAN": 4.82}, "barrier_on_the_curves_eV": {"DD-r²SCAN": "over 2.5", "HISS": "over 2.5"}, "Marcus's_barrier_eV": {"HSE06": 2.28, "DD-r²SCAN": "over 2.5", "HISS": "over 2.5", "r²SCAN": 2.15}, "emitted_light_eV": {"HSE06": 3.58, "DD-r²SCAN": 4.39, "HISS": 4.13, "r²SCAN": 3.4}, "its_width_at_0_K_eV": {"HSE06": 0.78, "DD-r²SCAN": 0.81, "HISS": 0.81, "r²SCAN": 0.78}, "absorbed_light_that_frees_the_carrier_eV": {"HSE06": 6.45, "DD-r²SCAN": 7.46, "HISS": 7.23, "r²SCAN": 6.15}, "doubts_on_the_cross_section": "In HSE06 the capture releases over three times its relaxation energy, where one vibration gives far too little, and other routes usually take over. An attractive centre often captures much faster through its hydrogen-like states.", "direct_multiphonon_cross_section_at_300_K_cm²": {"HSE06": "under 1e-24", "DD-r²SCAN": "under 1e-24", "HISS": "under 1e-24", "r²SCAN": "under 1e-24"}, "in_HSE06": {"coupling_eV_per_u½Å": 0.0034, "coupling_taken_at": "C_O–F_O(0)", "Sommerfeld_factor_at_300_K": 10.0}}, "hole_capture": {"reaction": "C_O–F_O(0) + h⁺ → C_O–F_O(+1)", "centre": "neutral", "energy_released_eV": {"HSE06": 3.07, "DD-r²SCAN": 4.2, "HISS": 3.74, "r²SCAN": 2.33}, "barrier_rests_on_an_extended_curve_in": "DD-r²SCAN", "Marcus's_barrier_eV": {"HSE06": 0.46, "DD-r²SCAN": 1.15, "HISS": 0.78, "r²SCAN": 0.17}, "emitted_light_eV": {"HSE06": 1.66, "DD-r²SCAN": 2.69, "HISS": 2.22, "r²SCAN": 1.0}, "its_width_at_0_K_eV": {"HSE06": 0.75, "DD-r²SCAN": 0.79, "HISS": 0.79, "r²SCAN": 0.73}, "absorbed_light_that_frees_the_carrier_eV": {"HSE06": 4.53, "DD-r²SCAN": 5.76, "HISS": 5.32, "r²SCAN": 3.75}, "doubts_on_the_cross_section": "With the coupling at C_O–F_O(0) instead, HSE06 gives 5.1e-21 cm².", "direct_multiphonon_cross_section_at_300_K_cm²": {"HSE06": 8.1e-20, "DD-r²SCAN": 1.7e-24, "HISS": 5.7e-22, "r²SCAN": 1.5e-17}, "its_range_among_the_hybrids_in_decades": 4.7, "in_HSE06": {"coupling_eV_per_u½Å": 0.011, "coupling_taken_at": "C_O–F_O(+1)", "Sommerfeld_factor_at_300_K": 1.0, "coefficient_at_300_K_cm³_per_s": 6.4e-13, "cross_section_cm²": {"150 K": 6.6e-20, "450 K": 1.7e-19}, "its_activation_energy_near_300_K_eV": 0.03}}, "agreement_between_methods": {"the_level_lies": {"in the gap's lower half": "HSE06, DD-r²SCAN, HISS and r²SCAN"}, "the_lower_barrier_on_the_curves_is": {"the hole's": "HSE06, DD-r²SCAN, HISS and r²SCAN"}, "the_electron's_capture_is": {"inverted": "HSE06, DD-r²SCAN, HISS and r²SCAN"}, "the_hole's_capture_is": {"inverted": "HSE06, DD-r²SCAN, HISS and r²SCAN"}, "range_of_λ_among_the_hybrids_as_percent_of_its_mean": 8}, "atoms_in_HSE06": {"orbital_that_takes_the_carrier": "By Löwdin's projections at x = 0.5 and one k-point, which can make like atoms differ, it has 62% on C1 (mostly p) and 6% on O1 (mostly p), and 1% on the half of the atoms that is furthest from the defect.", "bonds_and_near_distances_that_change_most_Å_from_+1_to_0": ["Al3–C1 2.094 → 1.945", "Al5–C1 2.103 → 2.007", "Al2–O2 1.867 → 1.944", "Al4–O5 1.885 → 1.957", "O1–Al7 1.876 → 1.807", "Al4–O4 1.986 → 2.046"], "columns": "atom | place at x = 0, in Å from the defect's middle | move to x = 1, in Å | moments at x = 0 and 1, in μB | Bader charges likewise", "nearest_atoms": ["C1 | -0.78 0.01 1.12 | 0.02 0.07 -0.03 | 1.17 0.58 | -1.68 -2.33", "F1 | 0.78 -0.01 -1.12 | 0.02 -0.01 -0.04 | 0.00 0.00 | -0.95 -0.95", "Al1 | 2.46 0.01 -1.97 | 0.00 0.00 0.00 | 0.00 0.00 | 2.59 2.59", "Al2 | -0.04 -1.56 0.29 | -0.08 0.04 0.08 | 0.09 0.05 | 2.55 2.53", "Al3 | -0.04 1.49 -0.16 | 0.00 -0.03 0.08 | 0.11 0.05 | 2.57 2.56", "Al4 | -2.52 0.02 2.06 | 0.07 -0.06 -0.06 | 0.09 0.05 | 2.56 2.55", "Al5 | -0.11 1.40 2.55 | -0.02 -0.01 -0.07 | 0.09 0.06 | 2.57 2.56", "Al6 | -0.08 -1.46 -2.47 | 0.00 0.01 0.04 | 0.00 0.00 | 2.59 2.59", "O1 | 1.39 1.37 1.10 | 0.09 0.06 0.01 | 0.07 0.01 | -1.70 -1.73", "O2 | 0.70 -2.61 -1.07 | -0.03 0.01 0.02 | 0.00 0.00 | -1.73 -1.72", "O3 | -0.80 2.64 1.15 | 0.01 0.10 -0.01 | 0.04 0.00 | -1.72 -1.74", "O4 | -1.75 1.28 3.38 | 0.01 0.00 0.00 | 0.00 0.00 | -1.73 -1.73", "Al7 | 2.35 2.75 0.29 | 0.01 0.01 0.00 | 0.01 0.00 | 2.59 2.59", "O5 | -3.92 0.01 3.32 | 0.02 -0.02 -0.02 | 0.00 0.00 | -1.73 -1.73"]}, "curves_in_HSE06": {"columns": "x | Q in u½Å | the cell's energy in eV above its own minimum, of C_O–F_O(+1) | of C_O–F_O(0). Brackets mark a point that the curve leaves out, as one charge's electrons are changing their state there or before it, and a dash one that wasn't obtained.", "points": ["-1.61 | -2.39 | 2.598 | 6.920", "-1.18 | -1.75 | 1.399 | 4.907", "-0.77 | -1.14 | 0.599 | 3.285", "-0.37 | -0.55 | 0.140 | 1.996", "0.00 | 0.00 | 0.000 | 1.072", "0.25 | 0.37 | 0.063 | 0.608", "0.50 | 0.74 | 0.252 | 0.272", "0.75 | 1.11 | 0.567 | 0.069", "1.00 | 1.48 | 1.008 | 0.000", "1.36 | 2.01 | 1.853 | 0.144", "1.73 | 2.56 | 2.977 | 0.606", "2.10 | 3.12 | (4.251) | 1.407", "2.49 | 3.69 | – | 2.609"]}, "host_crystal": {"primitive_cell_Å": ["-4.7596 0.0000 0.0000", "2.3798 -4.1219 0.0000", "-2.3798 1.3740 4.3321"], "supercell_matrix": [[-2, -3, -1], [0, 2, -1], [3, 0, -1]], "nearest_image_Å": 12.7, "means_over_directions_in_r²SCAN": {"optical_permittivity": 3.1, "static_permittivity": 10.1, "mean_longitudinal_optical_phonon_meV": 108}, "masses_of_one_band_and_valley_in_HSE06": {"electron": {"density_of_states": 0.38, "harmonic_mean": 0.38}, "hole": {"density_of_states": 2.1, "harmonic_mean": 0.9}}}, "notes_on_the_results": {"notes_with_values_in_HSE06_unless_they_name_another_method": ["In the search for starts C_O–F_O(+1) had another spin within 0.1 eV, so its spin is undecided.", "At the other charge's structure C_O–F_O(+1) has a lower electronic state than the one whose values are given: by 0.11 eV in DD-r²SCAN (net spin 0 μB) and 0.11 eV in HISS (net spin 0 μB)."]}, "run_times": ["HSE06 relaxation and search for lower electronic states in our DFT code, 3 runs (190 atoms): 20 to 28 s each on one H100.", "HSE06 in our DFT code: both charges' relaxations, the points of both curves, and the searches for lower electronic states (190 atoms): 191 s on one H100.", "HSE06 relaxation of the perfect supercell, and band edges in the primitive cell, in our DFT code (190 atoms): 22 s on one H200.", "HSE06 electron–phonon couplings with the band edges in our DFT code (190 atoms): 132 s on one H100.", "DD-r²SCAN in our DFT code: both charges' relaxations, the points of both curves, and the searches for lower electronic states (190 atoms): 351 s on one H100.", "DD-r²SCAN relaxation of the perfect supercell, and band edges in the primitive cell, in our DFT code (190 atoms): 15 s on one H100.", "HISS in our DFT code: both charges' relaxations, the points of both curves, and the searches for lower electronic states (190 atoms): 311 s on one H100.", "HISS relaxation of the perfect supercell, and band edges in the primitive cell, in our DFT code (190 atoms): 28 s on one H200.", "r²SCAN in our DFT code: both charges' relaxations, the points of both curves, and the searches for lower electronic states (190 atoms): 972 s on 32 vCPUs (AMD EPYC 9755).", "r²SCAN relaxation of the perfect supercell, and band edges in the primitive cell, in our DFT code (190 atoms): 20 s on 32 vCPUs (Intel Xeon)."]}